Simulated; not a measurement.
{"material": "amorphous Nb₀.₉Ti₀.₁O₂.₄₅ on GaAs", "family": "amorphous insulators on silicon, germanium and other cubic channels", "design": {"channel": "GaAs", "host": "Nb", "guest": "Ti", "share": 0.1, "nitrogen": 0}, "what": "one periodic stack of amorphous Nb₀.₉Ti₀.₁O₂.₄₅ and GaAs(001), with two interfaces", "formula": "Ga48Nb34Ti4As40O105", "method": "A stack is periodic, with two abrupt interfaces on GaAs(001), and has no native oxide, interlayer, hydrogen or fixed charge. Both of the channel's faces end in Ga. The insulator has just enough extra anions to take the electrons of the faces' cut bonds. The insulator was melted and quenched between the faces by the learned potential PET-MAD, with every mass set to 25 u, under restraints that keep the channel whole, its back bonds free of anions, the anions apart and the film unpolarised. Then r²SCAN relaxed it for up to about eight steps at one k-point, with the channel's inner planes held, and lined up the two sides by the potentials at their atoms. The insulator's edges are medians over 6 cells of the glass alone, which PET-MAD quenched and r²SCAN relaxed. They are from PBE0 with 1/ε∞ of exact exchange, in one snapshot of PET-MAD's zero-point and 300 K vibrations. The channel's edges are HSE06's at r²SCAN's lattice, with the valence edge raised as spin–orbit coupling raises r²SCAN's. The code is our DFT code, but for the channel's lattice and spin–orbit shift and the glass's ε∞, which are VASP's.", "check_against_measurements": {"summary": "This method failed its check, against internal photoemission from one group on 12 channels and photoemission from seven groups on silicon. Between channels, a change in the insulator's conduction edge over the channel's valence edge was 0.68 eV off (root mean square), where 0.5 was allowed and predicting no change gives 0.70. A change of insulator was 0.69 eV off for electrons, against 0.64, and 0.87 for holes, against 0.92. Without silica, both were about twice as far off as predicting no change. Against internal photoemission, the conduction edges of insulators other than silica lay 0.5 eV too low on silicon, on average, and 0.5 eV too high on germanium. Barriers for holes were 0.7 eV too high on average, and Al₂O₃'s and HfO₂'s on silicon 0.9 to 2.3 eV too high. Nine of the alloy channels weren't compared, SiGe among them. The channel's gap, which the barrier for electrons subtracts, is unchecked, as are the density, the permittivity and the bonds.", "properties": {}}, "caveats": ["The potential feels no long-range field, and it sets where the ions near the interface end up, and so the interface's dipole. Melting eight pairs again in r²SCAN moved their mean barriers by up to 0.7 eV, and the standard errors leave that out.", "A stack has a gap if r²SCAN gives it over 0.3 eV at its one k-point. The others are averaged in, and the mean is unsound if they are the majority.", "By our own rule, a cell is partly crystallised if its cations' strongest Bragg peak is over half a perfect crystal's. Glassy ones have 0.15 to 0.4 of it, and some lie between.", "The hybrid's gaps of these glasses can miss those of real films by about 2 eV either way. Silica's is 9.9 eV against a measured 8.9 (Afanas'ev and Stesmans, 2000)."], "this_stack": {"electron_barrier_ev": 0.206, "hole_barrier_ev": 3.965, "r2scan_gap_at_one_k_point_ev": 0.888}, "mean_of_all_stacks": {"electron_barrier_ev": 0.501, "hole_barrier_ev": 3.669, "percent_with_a_gap": 100.0}, "partly_crystallised": false, "strongest_bragg_peak_of_the_cations": 0.22, "mean_atom_of_the_channel_faces": {"bonds_to_insulator_anions": 2.188, "bonds_to_insulator_cations": 0.062, "bonds_along_the_face": 0.0, "share_with_under_four_bonds": 0.0}, "largest_force_left_ev_angstrom": 0.168, "quench_ps": 14.1, "structure_from_learned_potential": {"lattice_angstrom": [[11.336, 0.0, 0.0], [0.0, 11.336, 0.0], [0.0, 0.0, 36.591]], "sites_fractional": [["Ga", 0.9863, 0.9914, 0.3768], ["Ga", 0.2918, 0.2893, 0.3894], ["Ga", 0.0164, 0.5286, 0.3859], ["Ga", 0.2233, 0.7213, 0.3841], ["Ga", 0.5144, 0.0239, 0.3929], ["Ga", 0.7221, 0.221, 0.3895], ["Ga", 0.492, 0.4873, 0.3822], ["Ga", 0.7801, 0.7797, 0.3858], ["As", 0.1261, 0.3754, 0.3518], ["As", 0.3772, 0.1288, 0.3516], ["As", 0.1259, 0.8694, 0.3455], ["As", 0.3746, 0.6262, 0.3471], ["As", 0.6286, 0.3674, 0.3479], ["As", 0.8659, 0.1317, 0.3463], ["As", 0.6192, 0.8768, 0.3521], ["As", 0.8753, 0.6311, 0.3472], ["Ga", 0.0027, 0.2531, 0.3108], ["Ga", 0.2528, 0.0029, 0.3109], ["Ga", 0.9994, 0.7499, 0.3076], ["Ga", 0.2475, 0.4981, 0.3105], ["Ga", 0.4999, 0.2482, 0.3099], ["Ga", 0.7446, 0.9983, 0.3103], ["Ga", 0.5014, 0.7514, 0.3105], ["Ga", 0.7491, 0.4989, 0.3103], ["As", 0.125, 0.125, 0.2711], ["As", 0.375, 0.375, 0.2711], ["As", 0.125, 0.625, 0.2711], ["As", 0.375, 0.875, 0.2711], ["As", 0.625, 0.125, 0.2711], ["As", 0.875, 0.375, 0.2711], ["As", 0.625, 0.625, 0.2711], ["As", 0.875, 0.875, 0.2711], ["Ga", 0.0, 0.0, 0.2324], ["Ga", 0.25, 0.25, 0.2324], ["Ga", 0.0, 0.5, 0.2324], ["Ga", 0.25, 0.75, 0.2324], ["Ga", 0.5, 0.0, 0.2324], ["Ga", 0.75, 0.25, 0.2324], ["Ga", 0.5, 0.5, 0.2324], ["Ga", 0.75, 0.75, 0.2324], ["As", 0.125, 0.375, 0.1936], ["As", 0.375, 0.125, 0.1936], ["As", 0.125, 0.875, 0.1936], ["As", 0.375, 0.625, 0.1936], ["As", 0.625, 0.375, 0.1936], ["As", 0.875, 0.125, 0.1936], ["As", 0.625, 0.875, 0.1936], ["As", 0.875, 0.625, 0.1936], ["Ga", 0.0, 0.25, 0.1549], ["Ga", 0.25, 0.0, 0.1549], ["Ga", 0.0, 0.75, 0.1549], ["Ga", 0.25, 0.5, 0.1549], ["Ga", 0.5, 0.25, 0.1549], ["Ga", 0.75, 0.0, 0.1549], ["Ga", 0.5, 0.75, 0.1549], ["Ga", 0.75, 0.5, 0.1549], ["As", 0.125, 0.125, 0.1162], ["As", 0.375, 0.375, 0.1162], ["As", 0.125, 0.625, 0.1162], ["As", 0.375, 0.875, 0.1162], ["As", 0.625, 0.125, 0.1162], ["As", 0.875, 0.375, 0.1162], ["As", 0.625, 0.625, 0.1162], ["As", 0.875, 0.875, 0.1162], ["Ga", 0.9981, 0.0059, 0.0766], ["Ga", 0.254, 0.2457, 0.0758], ["Ga", 0.0009, 0.4995, 0.076], ["Ga", 0.2455, 0.7549, 0.078], ["Ga", 0.504, 0.0006, 0.0755], ["Ga", 0.7555, 0.2463, 0.0756], ["Ga", 0.5047, 0.4933, 0.0783], ["Ga", 0.7518, 0.7501, 0.0773], ["As", 0.1288, 0.3705, 0.0364], ["As", 0.3849, 0.1292, 0.0347], ["As", 0.1308, 0.8894, 0.039], ["As", 0.373, 0.624, 0.0447], ["As", 0.6212, 0.3622, 0.0392], ["As", 0.8829, 0.1253, 0.0323], ["As", 0.6284, 0.8724, 0.0378], ["As", 0.8831, 0.6338, 0.038], ["Ga", 0.0474, 0.2224, 0.9941], ["Ga", 0.2741, 0.9898, 0.9965], ["Ga", 0.9823, 0.7963, 0.001], ["Ga", 0.27, 0.4937, 0.0034], ["Ga", 0.4702, 0.2764, 0.9891], ["Ga", 0.7644, 0.978, 0.9963], ["Ga", 0.5, 0.7347, 0.0038], ["Ga", 0.736, 0.5105, 0.0085], ["O", 0.3818, 0.5453, 0.5083], ["Nb", 0.0431, 0.4342, 0.5447], ["Ti", 0.3454, 0.2556, 0.8088], ["Nb", 0.0771, 0.1968, 0.8062], ["O", 0.8285, 0.7139, 0.8059], ["O", 0.5551, 0.5313, 0.8415], ["O", 0.4489, 0.1876, 0.944], ["O", 0.9752, 0.2454, 0.8571], ["Nb", 0.0409, 0.0194, 0.5207], ["Nb", 0.2292, 0.5992, 0.6034], ["O", 0.8417, 0.637, 0.8774], ["O", 0.9275, 0.069, 0.5528], ["O", 0.3948, 0.3937, 0.407], ["O", 0.9064, 0.04, 0.8949], ["O", 0.1898, 0.5508, 0.9635], ["Nb", 0.4483, 0.6925, 0.53], ["O", 0.3212, 0.5963, 0.843], ["O", 0.9564, 0.3079, 0.5675], ["O", 0.6041, 0.5954, 0.9896], ["O", 0.5641, 0.3978, 0.7763], ["O", 0.9525, 0.8938, 0.4937], ["O", 0.5872, 0.3612, 0.9535], ["O", 0.2469, 0.2308, 0.4353], ["O", 0.4583, 0.9317, 0.8996], ["O", 0.8671, 0.8731, 0.9779], ["O", 0.7145, 0.3324, 0.5726], ["Nb", 0.1146, 0.6536, 0.9331], ["O", 0.9751, 0.5102, 0.8292], ["O", 0.1051, 0.7064, 0.8181], ["Nb", 0.9436, 0.6793, 0.8399], ["O", 0.1999, 0.2315, 0.6745], ["O", 0.9613, 0.5954, 0.9348], ["Nb", 0.9099, 0.2073, 0.9064], ["O", 0.4375, 0.9796, 0.4371], ["O", 0.6189, 0.0894, 0.8847], ["O", 0.486, 0.7168, 0.8864], ["Nb", 0.4525, 0.4733, 0.7477], ["O", 0.2611, 0.7466, 0.9105], ["O", 0.4168, 0.3099, 0.645], ["O", 0.6516, 0.5573, 0.9173], ["O", 0.5134, 0.213, 0.8133], ["O", 0.0898, 0.5684, 0.5706], ["O", 0.6852, 0.0234, 0.9532], ["O", 0.7547, 0.7571, 0.4376], ["O", 0.3522, 0.8104, 0.8321], ["O", 0.117, 0.0905, 0.9009], ["Nb", 0.604, 0.9716, 0.5304], ["Ti", 0.7391, 0.8389, 0.8279], ["O", 0.7712, 0.3049, 0.4294], ["O", 0.5676, 0.8187, 0.9478], ["O", 0.1856, 0.1503, 0.9748], ["Nb", 0.6639, 0.6247, 0.4548], ["O", 0.0644, 0.1648, 0.5016], ["O", 0.0784, 0.0821, 0.4065], ["O", 0.8169, 0.2614, 0.505], ["O", 0.5581, 0.6879, 0.4862], ["Nb", 0.2141, 0.7263, 0.8548], ["O", 0.5768, 0.459, 0.6242], ["Nb", 0.4803, 0.6803, 0.8396], ["O", 0.091, 0.7798, 0.963], ["O", 0.7321, 0.9932, 0.8107], ["O", 0.3463, 0.4173, 0.7035], ["O", 0.5668, 0.8235, 0.5481], ["Nb", 0.8183, 0.521, 0.9186], ["Ti", 0.3108, 0.1026, 0.5463], ["O", 0.3624, 0.8094, 0.502], ["O", 0.185, 0.0008, 0.4707], ["Nb", 0.8194, 0.2183, 0.5506], ["Nb", 0.3496, 0.9907, 0.8447], ["Nb", 0.266, 0.281, 0.63], ["Nb", 0.8848, 0.3757, 0.8315], ["O", 0.884, 0.8984, 0.4065], ["O", 0.0107, 0.3003, 0.446], ["O", 0.7455, 0.4519, 0.8193], ["Nb", 0.5195, 0.525, 0.9474], ["O", 0.7121, 0.8605, 0.8782], ["O", 0.3917, 0.4192, 0.5753], ["O", 0.6013, 0.7706, 0.8158], ["O", 0.3437, 0.1107, 0.8795], ["O", 0.7417, 0.5027, 0.4774], ["O", 0.4512, 0.0329, 0.5312], ["Nb", 0.869, 0.3931, 0.4578], ["O", 0.6876, 0.9494, 0.4863], ["O", 0.1034, 0.4176, 0.7234], ["O", 0.3988, 0.4231, 0.981], ["O", 0.8589, 0.3914, 0.8887], ["O", 0.1891, 0.3909, 0.5285], ["O", 0.1591, 0.5579, 0.8841], ["Nb", 0.0254, 0.9511, 0.8689], ["Nb", 0.2853, 0.4418, 0.8783], ["Nb", 0.632, 0.1022, 0.8336], ["O", 0.99, 0.2525, 0.9473], ["O", 0.6441, 0.0979, 0.409], ["O", 0.5026, 0.9905, 0.8266], ["Nb", 0.1068, 0.1672, 0.4478], ["O", 0.3352, 0.3351, 0.7653], ["O", 0.0513, 0.7663, 0.883], ["O", 0.9607, 0.4659, 0.504], ["O", 0.1216, 0.6256, 0.4056], ["O", 0.183, 0.9977, 0.5459], ["O", 0.1422, 0.1968, 0.758], ["O", 0.1628, 0.7053, 0.6281], ["Nb", 0.2487, 0.1426, 0.9238], ["O", 0.5784, 0.5797, 0.5539], ["O", 0.1954, 0.9132, 0.8605], ["O", 0.6956, 0.0801, 0.5555], ["O", 0.8859, 0.0787, 0.4544], ["O", 0.542, 0.5239, 0.7039], ["O", 0.2388, 0.3104, 0.9067], ["O", 0.3407, 0.6781, 0.569], ["O", 0.419, 0.5994, 0.7726], ["O", 0.5749, 0.3226, 0.88], ["O", 0.1894, 0.2943, 0.8278], ["O", 0.3802, 0.8516, 0.9882], ["Ti", 0.5911, 0.2363, 0.9198], ["O", 0.912, 0.8664, 0.8426], ["Nb", 0.5769, 0.4315, 0.5719], ["O", 0.0433, 0.0461, 0.8252], ["Nb", 0.6247, 0.9314, 0.9152], ["O", 0.4199, 0.6586, 0.9578], ["O", 0.7296, 0.2413, 0.832], ["O", 0.2864, 0.1693, 0.5916], ["Nb", 0.5953, 0.3766, 0.8291], ["O", 0.1927, 0.4185, 0.6177], ["O", 0.8058, 0.4622, 0.9654], ["O", 0.7595, 0.2189, 0.9229], ["O", 0.4017, 0.4907, 0.9078], ["O", 0.3215, 0.2204, 0.5157], ["Nb", 0.3645, 0.3894, 0.5259], ["Nb", 0.3898, 0.8239, 0.9354], ["O", 0.9476, 0.2902, 0.7906], ["Nb", 0.4603, 0.4715, 0.662], ["O", 0.5275, 0.35, 0.5264], ["Nb", 0.3162, 0.9031, 0.4605], ["O", 0.5866, 0.5734, 0.4144], ["O", 0.9116, 0.5034, 0.4243], ["O", 0.2934, 0.0944, 0.8082], ["O", 0.2895, 0.9777, 0.944], ["Nb", 0.8364, 0.9348, 0.4584], ["O", 0.2743, 0.8014, 0.4256], ["Nb", 0.2091, 0.3127, 0.723], ["O", 0.39, 0.3727, 0.8406], ["O", 0.363, 0.5772, 0.641]]}, "structure_after_r2scan": {"lattice_angstrom": [[11.336, 0.0, 0.0], [0.0, 11.336, 0.0], [0.0, 0.0, 36.591]], "sites_fractional": [["Ga", 0.9867, 0.9927, 0.3796], ["Ga", 0.289, 0.2882, 0.3895], ["Ga", 0.0247, 0.5274, 0.3872], ["Ga", 0.2229, 0.7284, 0.3841], ["Ga", 0.5241, 0.0217, 0.3913], ["Ga", 0.7233, 0.2251, 0.3869], ["Ga", 0.4877, 0.4866, 0.3829], ["Ga", 0.7838, 0.7795, 0.386], ["As", 0.1283, 0.3752, 0.3516], ["As", 0.3773, 0.1262, 0.3526], ["As", 0.123, 0.8727, 0.3458], ["As", 0.3742, 0.6288, 0.3481], ["As", 0.6262, 0.3712, 0.3477], ["As", 0.8697, 0.1313, 0.3467], ["As", 0.6243, 0.8746, 0.3517], ["As", 0.8777, 0.6276, 0.3491], ["Ga", 0.0039, 0.2534, 0.3104], ["Ga", 0.2531, 0.0038, 0.3108], ["Ga", 0.9988, 0.7491, 0.3081], ["Ga", 0.2491, 0.4995, 0.3104], ["Ga", 0.4987, 0.2473, 0.3102], ["Ga", 0.7477, 0.9989, 0.31], ["Ga", 0.5015, 0.7505, 0.3103], ["Ga", 0.7493, 0.4996, 0.3102], ["As", 0.125, 0.125, 0.2711], ["As", 0.375, 0.375, 0.2711], ["As", 0.125, 0.625, 0.2711], ["As", 0.375, 0.875, 0.2711], ["As", 0.625, 0.125, 0.2711], ["As", 0.875, 0.375, 0.2711], ["As", 0.625, 0.625, 0.2711], ["As", 0.875, 0.875, 0.2711], ["Ga", 0.0, 0.0, 0.2324], ["Ga", 0.25, 0.25, 0.2324], ["Ga", 0.0, 0.5, 0.2324], ["Ga", 0.25, 0.75, 0.2324], ["Ga", 0.5, 0.0, 0.2324], ["Ga", 0.75, 0.25, 0.2324], ["Ga", 0.5, 0.5, 0.2324], ["Ga", 0.75, 0.75, 0.2324], ["As", 0.125, 0.375, 0.1936], ["As", 0.375, 0.125, 0.1936], ["As", 0.125, 0.875, 0.1936], ["As", 0.375, 0.625, 0.1936], ["As", 0.625, 0.375, 0.1936], ["As", 0.875, 0.125, 0.1936], ["As", 0.625, 0.875, 0.1936], ["As", 0.875, 0.625, 0.1936], ["Ga", 0.0, 0.25, 0.1549], ["Ga", 0.25, 0.0, 0.1549], ["Ga", 0.0, 0.75, 0.1549], ["Ga", 0.25, 0.5, 0.1549], ["Ga", 0.5, 0.25, 0.1549], ["Ga", 0.75, 0.0, 0.1549], ["Ga", 0.5, 0.75, 0.1549], ["Ga", 0.75, 0.5, 0.1549], ["As", 0.125, 0.125, 0.1162], ["As", 0.375, 0.375, 0.1162], ["As", 0.125, 0.625, 0.1162], ["As", 0.375, 0.875, 0.1162], ["As", 0.625, 0.125, 0.1162], ["As", 0.875, 0.375, 0.1162], ["As", 0.625, 0.625, 0.1162], ["As", 0.875, 0.875, 0.1162], ["Ga", 0.9972, 0.0069, 0.0768], ["Ga", 0.2496, 0.2476, 0.076], ["Ga", 0.9989, 0.5004, 0.0765], ["Ga", 0.2469, 0.7521, 0.0786], ["Ga", 0.501, 0.002, 0.0767], ["Ga", 0.7537, 0.2472, 0.0761], ["Ga", 0.5032, 0.4934, 0.0784], ["Ga", 0.7528, 0.7485, 0.0782], ["As", 0.1233, 0.373, 0.0365], ["As", 0.3768, 0.1247, 0.0346], ["As", 0.1227, 0.8797, 0.04], ["As", 0.3753, 0.6254, 0.0439], ["As", 0.6138, 0.3562, 0.0395], ["As", 0.8817, 0.1285, 0.0325], ["As", 0.6295, 0.8751, 0.0404], ["As", 0.877, 0.6292, 0.0374], ["Ga", 0.034, 0.2331, 0.9925], ["Ga", 0.2731, 0.9688, 0.0007], ["Ga", 0.9721, 0.7908, 0.0012], ["Ga", 0.2629, 0.4977, 0.0041], ["Ga", 0.4597, 0.2688, 0.9894], ["Ga", 0.7624, 0.9805, 0.9989], ["Ga", 0.5131, 0.7358, 0.0048], ["Ga", 0.7298, 0.5026, 0.009], ["O", 0.3802, 0.5345, 0.5036], ["Nb", 0.039, 0.4109, 0.5481], ["Ti", 0.3266, 0.2389, 0.8052], ["Nb", 0.0461, 0.184, 0.8023], ["O", 0.8187, 0.7143, 0.8075], ["O", 0.5404, 0.5204, 0.8446], ["O", 0.4219, 0.1803, 0.9424], ["O", 0.9494, 0.2374, 0.8539], ["Nb", 0.0064, 0.9838, 0.521], ["Nb", 0.2111, 0.5902, 0.5991], ["O", 0.8258, 0.6323, 0.8782], ["O", 0.9002, 0.046, 0.5529], ["O", 0.3933, 0.3906, 0.4079], ["O", 0.895, 0.0413, 0.8947], ["O", 0.1786, 0.5457, 0.9636], ["Nb", 0.44, 0.6679, 0.5273], ["O", 0.3178, 0.5904, 0.8442], ["O", 0.944, 0.2803, 0.5663], ["O", 0.597, 0.5877, 0.9897], ["O", 0.5224, 0.3935, 0.7767], ["O", 0.9237, 0.839, 0.5001], ["O", 0.5701, 0.3452, 0.9538], ["O", 0.2379, 0.2365, 0.4354], ["O", 0.4535, 0.9291, 0.9086], ["O", 0.8578, 0.8717, 0.9787], ["O", 0.7021, 0.3173, 0.5713], ["Nb", 0.0996, 0.6465, 0.9332], ["O", 0.9534, 0.5029, 0.8291], ["O", 0.0942, 0.6928, 0.8188], ["Nb", 0.9307, 0.6729, 0.8415], ["O", 0.1602, 0.197, 0.666], ["O", 0.948, 0.586, 0.9349], ["Nb", 0.8882, 0.2079, 0.9047], ["O", 0.4669, 0.9623, 0.4369], ["O", 0.6046, 0.0776, 0.8871], ["O", 0.4798, 0.7149, 0.8934], ["Nb", 0.4118, 0.4374, 0.7401], ["O", 0.2503, 0.745, 0.9111], ["O", 0.3738, 0.2668, 0.6346], ["O", 0.6369, 0.5434, 0.9179], ["O", 0.4938, 0.2003, 0.8123], ["O", 0.0648, 0.5547, 0.5729], ["O", 0.6724, 0.0233, 0.957], ["O", 0.7657, 0.744, 0.4387], ["O", 0.3475, 0.7976, 0.8346], ["O", 0.113, 0.0655, 0.9023], ["Nb", 0.5751, 0.9652, 0.5239], ["Ti", 0.7303, 0.8358, 0.8325], ["O", 0.7848, 0.2992, 0.4273], ["O", 0.5659, 0.8046, 0.9542], ["O", 0.1742, 0.1719, 0.9714], ["Nb", 0.6684, 0.6136, 0.4555], ["O", 0.0985, 0.1308, 0.5117], ["O", 0.0767, 0.0728, 0.4125], ["O", 0.8046, 0.2439, 0.5039], ["O", 0.572, 0.6763, 0.4897], ["Nb", 0.2024, 0.7155, 0.8551], ["O", 0.5496, 0.417, 0.6209], ["Nb", 0.4751, 0.6746, 0.8469], ["O", 0.0784, 0.7738, 0.9626], ["O", 0.7191, 0.9893, 0.8148], ["O", 0.3177, 0.3622, 0.6966], ["O", 0.5524, 0.8264, 0.5462], ["Nb", 0.8023, 0.5123, 0.9186], ["Ti", 0.2539, 0.0748, 0.53], ["O", 0.3647, 0.7815, 0.4975], ["O", 0.2234, 0.0105, 0.4734], ["Nb", 0.8016, 0.2008, 0.5493], ["Nb", 0.3306, 0.9809, 0.841], ["Nb", 0.2239, 0.236, 0.619], ["Nb", 0.8594, 0.3702, 0.8289], ["O", 0.881, 0.9007, 0.4092], ["O", 0.0077, 0.2733, 0.4596], ["O", 0.7208, 0.4435, 0.8135], ["Nb", 0.505, 0.5149, 0.9496], ["O", 0.7012, 0.8538, 0.8824], ["O", 0.3842, 0.3858, 0.5692], ["O", 0.5928, 0.7585, 0.8212], ["O", 0.3285, 0.0927, 0.8762], ["O", 0.7427, 0.4879, 0.4765], ["O", 0.4137, 0.006, 0.5176], ["Nb", 0.8747, 0.3796, 0.4596], ["O", 0.6892, 0.9385, 0.4839], ["O", 0.0775, 0.3802, 0.7155], ["O", 0.3893, 0.4175, 0.9826], ["O", 0.8384, 0.3872, 0.8864], ["O", 0.1856, 0.3914, 0.5263], ["O", 0.1519, 0.5522, 0.8844], ["Nb", 0.0167, 0.9491, 0.8707], ["Nb", 0.2764, 0.4317, 0.8781], ["Nb", 0.6124, 0.0943, 0.8364], ["O", 0.971, 0.2508, 0.9453], ["O", 0.644, 0.1072, 0.4082], ["O", 0.4915, 0.9772, 0.8291], ["Nb", 0.1172, 0.1519, 0.4538], ["O", 0.3048, 0.2979, 0.7593], ["O", 0.042, 0.7542, 0.8839], ["O", 0.9496, 0.4477, 0.5098], ["O", 0.125, 0.6306, 0.4065], ["O", 0.1486, 0.9384, 0.5409], ["O", 0.1046, 0.1668, 0.7537], ["O", 0.1608, 0.7056, 0.6236], ["Nb", 0.2431, 0.1306, 0.9268], ["O", 0.5653, 0.5674, 0.5558], ["O", 0.1807, 0.8996, 0.8565], ["O", 0.6598, 0.0756, 0.5502], ["O", 0.9356, 0.0345, 0.4711], ["O", 0.507, 0.4757, 0.6968], ["O", 0.228, 0.2967, 0.9024], ["O", 0.3274, 0.6585, 0.5663], ["O", 0.3492, 0.5653, 0.7551], ["O", 0.5446, 0.3057, 0.8779], ["O", 0.1659, 0.2706, 0.8218], ["O", 0.3763, 0.839, 0.9904], ["Ti", 0.5682, 0.2264, 0.918], ["O", 0.8982, 0.8578, 0.8475], ["Nb", 0.5627, 0.4118, 0.5676], ["O", 0.0249, 0.0367, 0.826], ["Nb", 0.6174, 0.9204, 0.9214], ["O", 0.4054, 0.6456, 0.9577], ["O", 0.7058, 0.2393, 0.8324], ["O", 0.2388, 0.132, 0.5781], ["Nb", 0.5717, 0.3686, 0.8264], ["O", 0.162, 0.3757, 0.6047], ["O", 0.7944, 0.4517, 0.965], ["O", 0.7385, 0.2171, 0.9212], ["O", 0.3933, 0.4759, 0.908], ["O", 0.3187, 0.2109, 0.5091], ["Nb", 0.3571, 0.3674, 0.5192], ["Nb", 0.3792, 0.8106, 0.938], ["O", 0.9221, 0.2872, 0.7877], ["Nb", 0.4261, 0.4223, 0.655], ["O", 0.5266, 0.3492, 0.5196], ["Nb", 0.3402, 0.899, 0.4605], ["O", 0.5833, 0.5709, 0.4159], ["O", 0.9387, 0.486, 0.4286], ["O", 0.2828, 0.0769, 0.8024], ["O", 0.2748, 0.9709, 0.9486], ["Nb", 0.836, 0.9042, 0.4622], ["O", 0.2748, 0.8167, 0.4242], ["Nb", 0.1752, 0.2681, 0.7153], ["O", 0.3636, 0.3638, 0.8365], ["O", 0.3263, 0.5326, 0.6366]]}, "definitions": "The barrier for holes is the channel's valence edge less the insulator's, and that for electrons is the insulator's conduction edge less the channel's. By our own rule, the glass's valence edge passes over one filled level for every 20 anions, which in oxides usually puts it 0.2 to 0.7 eV under the highest, and with nitrogen can put it further. Its conduction edge passes over up to as many empty levels that are spread over fewer than ten atoms.", "run_times": ["r²SCAN and HSE06 on the channel's crystal in our DFT code (8 atoms): 46 s on 16 vCPUs (Intel Xeon).", "melt, quench and vibrations of the glass with PET-MAD, 6 runs (100 atoms): 1,045 to 1,788 s each on 4 vCPUs (Intel Xeon).", "r²SCAN relaxation of the glass in our DFT code, 6 runs (100 atoms): 202 to 709 s each on 16 vCPUs (AMD EPYC, Intel Xeon).", "levels of the glass in our DFT code, once with HSE06 and twice with dielectric-dependent PBE0, 6 runs (100 atoms): 362 to 829 s each on 16 vCPUs (AMD EPYC, Intel Xeon).", "melt and quench of the insulator on the channel with PET-MAD, 10 runs (231 atoms): 1,111 to 4,476 s each on 16 vCPUs (AMD EPYC).", "r²SCAN relaxation of the stack in our DFT code, 10 runs (231 atoms): 419 to 980 s each on 16 vCPUs (AMD EPYC, Intel Xeon)."]}